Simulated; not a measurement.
{"formula": "ZrSe2", "space_group": "R-3m", "property": "Seebeck coefficient against doping and temperature", "of": {"carriers": "holes"}, "method": {"name": "Boltzmann equation at a constant relaxation time, on HSE06's bands with spin–orbit coupling, as our own script fitted them to its levels and r²SCAN's", "program": "The DFT code and BoltzTraP2 26.3.1", "known_error": "In our tests on 16 doped crystals with gaps under 1 eV in r²SCAN, it missed 66 measured coefficients by 20 μV/K in the median, and nine in ten by under 70."}, "notes": ["BoltzTraP2 interpolated the bands from 309 k-points that symmetry leaves distinct, and misses further points near the edges by about 1 meV.", "Each mass is that of one parabolic band with as many holes and the same conductivity or Seebeck coefficient. Those are of the holes alone, and count the undoped crystal's own among them.", "The values without an axis are for grains of all orientations side by side.", "While one sign of carrier conducts, the coefficient depends on how the relaxation time changes with energy, and not on its length. The second set of values has scattering in proportion to the density of states, which in doped crystals missed measurements by more, nearly always falling short, and sometimes had the wrong sign.", "Doping only moves the Fermi level in the static crystal's bands, which is crude at 10²¹ per cm³. Phonon drag and polarons are left out, and whether the crystal can be so doped or so heated isn't calculated."], "caution": "Some of these results are doubtful; see the notes after them.", "values": {"net_doping_per_cm3": [1e+18, 1e+19, 1e+20, 1e+21], "seebeck_coefficient_microvolt_per_K": {"300 K": [400, 216, 101, 28], "600 K": [530, 342, 177, 59], "900 K": [150, 394, 231, 89]}, "seebeck_coefficient_with_scattering_by_density_of_states_microvolt_per_K": {"300 K": [323, 138, 25, 11], "600 K": [430, 239, 84, 27], "900 K": [280, 303, 138, 43]}, "seebeck_coefficient_by_axis_microvolt_per_K": {"a": {"300 K": [396, 211, 94, 29], "600 K": [521, 332, 168, 60], "900 K": [152, 385, 224, 90]}, "c": {"300 K": [476, 298, 158, 26], "600 K": [611, 424, 231, 56], "900 K": [141, 441, 269, 84]}}, "conductivity_over_relaxation_time_1e18_per_ohm_m_s": {"300 K": [0.087, 0.83, 6.3, 42], "600 K": [0.067, 0.66, 5.8, 41], "900 K": [0.16, 0.58, 5.2, 40]}, "conductivity_over_relaxation_time_by_axis_1e18_per_ohm_m_s": {"a": {"300 K": [0.12, 1.2, 8.4, 48], "600 K": [0.09, 0.88, 7.4, 48], "900 K": [0.2, 0.74, 6.5, 47]}, "c": {"300 K": [0.013, 0.14, 2.2, 28], "600 K": [0.021, 0.22, 2.5, 26], "900 K": [0.073, 0.26, 2.6, 25]}}, "undoped_seebeck_coefficient_microvolt_per_K": {"600 K": -14, "900 K": -44}, "undoped_seebeck_coefficient_with_scattering_by_density_of_states_microvolt_per_K": {"600 K": 337, "900 K": 173}, "undoped_seebeck_coefficient_by_axis_microvolt_per_K": {"a": {"600 K": 17, "900 K": -40}, "c": {"600 K": -202, "900 K": -65}}, "undoped_conductivity_over_relaxation_time_1e18_per_ohm_m_s": {"600 K": 0.0078, "900 K": 0.15}, "undoped_conductivity_over_relaxation_time_by_axis_1e18_per_ohm_m_s": {"a": {"600 K": 0.01, "900 K": 0.19}, "c": {"600 K": 0.0033, "900 K": 0.071}}, "undoped_carriers_of_each_sign_per_cm3": {"600 K": 6e+16, "900 K": 1.3e+18}, "fermi_level_below_the_valence_band_top_eV": {"300 K": [-0.05, 0.01, 0.12, 0.37], "600 K": [-0.18, -0.06, 0.09, 0.36], "900 K": [-0.29, -0.16, 0.04, 0.34]}, "conductivity_mass_in_electron_masses": {"300 K": [0.32, 0.34, 0.44, 0.68], "600 K": [0.42, 0.43, 0.49, 0.69], "900 K": [0.5, 0.5, 0.54, 0.71]}, "seebeck_mass_in_electron_masses": {"300 K": [0.48, 0.51, 0.79, 0.94], "600 K": [0.69, 0.71, 0.85, 1.0], "900 K": [0.83, 0.84, 0.9, 1.0]}, "highest_power_factor_over_relaxation_time_1e10_W_per_m_K2_s": {"300 K": 7.1, "600 K": 20, "900 K": 35}, "doping_at_that_power_factor_per_cm3": {"300 K": 2e+20, "600 K": 2e+20, "900 K": 4e+20}, "seebeck_coefficient_at_that_power_factor_microvolt_per_K": {"300 K": 79, "600 K": 126, "900 K": 141}, "with_a_coefficient_of_at_least_100_microvolt_per_K": {"highest_power_factor_over_relaxation_time_1e10_W_per_m_K2_s": {"300 K": 6.6}, "doping_at_that_power_factor_per_cm3": {"300 K": 1e+20}, "seebeck_coefficient_at_that_power_factor_microvolt_per_K": {"300 K": 100}}, "gap_of_these_bands_eV": 0.71}, "structure": {"cell": {"a": 3.792, "c": 19.047}, "sites": [["Zr", "3a", 0, 0, 0], ["Se", "6c", 0, 0, 0.2511]], "relaxed_in": "r²SCAN+rVV10", "starting_structure": "a calculated one from the Alexandria database"}, "ground_state": {"method": "r²SCAN+rVV10", "program": "dft", "energy_above_hull_meV_per_atom": 10, "magnetic_order": "none"}, "notes_on_the_results": {"notes": ["The bands are r²SCAN's, corrected by a fit to HSE06's own levels at 64 k-points. Near the edges the fit misses a point that is left out of it by about 2 meV, on average.", "The bands have a gap of 0.71 eV, against a gap of 0.42 eV in r²SCAN with spin–orbit coupling.", "Within 0.3 eV of their top, the valence bands have maxima at Γ (one valley) and at Γ (one valley, 0.09 eV lower).", "The undoped crystal's own electrons and holes change the coefficient by 10 μV/K or more up to 10¹⁹ per cm³ at 900 K, and the second set's often at heavier doping and lower temperature too. Those values hang on the gap, and on giving electrons and holes the same relaxation time.", "The undoped values hang on the gap, and the coefficient above all on the assumption that electrons and holes have the same relaxation time. At 600 and 900 K the two sets disagree even in its sign, so the bands alone don't settle it. At 600 K they hold only for a perfect crystal, since a real one's defects can outnumber so few carriers. At 300 K the gap is too wide for the sums to give them.", "The highest power factor is sought among the dopings of 10¹⁷ to 10²¹ per cm³ that give the coefficient the carriers' own sign, and leave the Fermi level within 0.5 eV of the gap. At 300 K its coefficient is under 100 μV/K in size, so the carriers' own conduction of heat would leave a poor thermoelectric.", "The remaining notes are on the crystal's structure and ground state.", "The crystal lies 10 meV per atom above another structure of this formula, one from the Materials Project in space group P-3m1.", "At its size, the gap in r²SCAN+rVV10 is typically 20 to 40% too narrow, by our tests, and can be under half the real one."]}, "run_times": {"this_property": ["r²SCAN single point, 2 runs (3 atoms): 5 s (108 k-points) and 6 s (500 k-points) on 4 vCPUs (AMD EPYC).", "r²SCAN single point with band energies, 2 runs (3 atoms, 256 k-points): 4 s (bands at 8 k-points) and 7 s (bands at 154 k-points) on 4 vCPUs (AMD EPYC).", "r²SCAN+SOC single point with band energies, 3 runs (3 atoms, 256 k-points): from 8 s (bands at 4 k-points) to 12 s (bands at 58 k-points) on 4 vCPUs, summing to 29 s.", "r²SCAN+SOC single point with band energies, 2 runs (3 atoms, 256 k-points): 9 s (bands at 147 k-points) and 10 s (bands at 151 k-points) on 16 vCPUs (AMD EPYC).", "Gaussian-process model of a hybrid's correction to the bands, 3 runs: 1 s each on 4 vCPUs (AMD EPYC), summing to 3 s.", "HSE06+SOC single point with band energies, 2 runs (3 atoms, 108 k-points, light settings): 39 s (bands at 28 k-points) and 42 s (bands at 20 k-points) on 16 vCPUs (AMD EPYC).", "BoltzTraP2, band interpolation and Boltzmann transport (3 atoms, 5 bands, 309 irreducible k-points): 6 s on 4 vCPUs (AMD EPYC).", "BoltzTraP2, band interpolation and search for valleys (3 atoms, 5 bands, 309 irreducible k-points): 4 s on 4 vCPUs (AMD EPYC).", "Together these used 31 vCPU-minutes."]}}